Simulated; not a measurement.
{"title": "H₂O breaking the Si–Si back bond of (*Si)₂(*SiH)SiH, on Si(100)-(2×1), with one H on each dimer atom", "sort": "cleavage of a back bond", "process": "chemical etching, by neutral molecules or atoms in a vacuum, with no ions, light or solvent", "equation": "(*Si)₂(*SiH)SiH + H₂O(g) → (*Si)(*SiH)SiH(OH) + *SiH", "notation": "A star marks an atom that is bound to the rest of the solid, a dot a dangling bond, and (g) one molecule or atom in the gas.", "surface": "Si(100)-(2×1), with one H on each dimer atom.", "molecules": ["H₂O, water"], "series": [{"series": "A molecule breaks one of a surface atom's bonds (the proton's relay: none; the surface: Si(100)-(2×1), with one H on each dimer atom; the site: 1; the bond: to *Si (a back bond); the atom's end groups: H; the atom's bonds to the solid: 3)", "what_changes": "the etchant", "here": "H₂O"}, {"series": "A molecule breaks one of a surface atom's bonds (the etchant: H₂O; the surface: Si(100)-(2×1), with one H on each dimer atom; the site: 1; the bond: to *Si (a back bond); the atom's end groups: H; the atom's bonds to the solid: 3)", "what_changes": "the proton's relay", "here": "none"}, {"series": "A molecule breaks one of a surface atom's bonds (the etchant: H₂O; the proton's relay: none; the surface: Si(100)-(2×1), with one H on each dimer atom; the site: 1; the atom's end groups: H; the atom's bonds to the solid: 3; the kind of bond: one to the solid)", "what_changes": "the bond", "here": "to *Si (a back bond)"}, {"series": "A molecule breaks one of a surface atom's bonds (the etchant: H₂O; the proton's relay: none; the surface: Si(100)-(2×1), with one H on each dimer atom; the site: 1; the bond: to *Si (a back bond); the atom's bonds to the solid: 3)", "what_changes": "the atom's end groups", "here": "H"}, {"series": "A molecule breaks one of a surface atom's bonds (the etchant: H₂O; the proton's relay: none; the atom's end groups: H; the atom's bonds to the solid: 3; the kind of bond: one to the solid)", "what_changes": "the surface and its site, and where an atom has unlike bonds the one that breaks", "here": "Si(100)-(2×1), with one H on each dimer atom; site 1; (*Si)₂(*SiH)SiH; bond to *Si (a back bond)"}], "method": {"slab": "The slab was cut from the bulk crystal, with 7 atomic layers and an H-capped back. The lowest 2 layers and their H are held. For this record DFT relaxed all but the 32 held atoms of the slab's 80 (Si₅₆H₂₄), in a periodic cell of 10.87 by 10.87 Å at 90° (1.18 nm²) that is 25 Å high.", "dft": "Plane-wave PAW DFT, with a cutoff of 540 eV (around which the plane waves fade out), a 2×2 mesh of k-points shifted from Γ by 0.5 and 0.5 of a step, Gaussian smearing of 0.01 eV and a dipole correction. Each gas is one molecule in a box, at the same cutoff. Structures were converged on r²SCAN+rVV10's own forces, to 0.03 eV/Å unless a doubt says otherwise, by our optimiser, in which a learned potential only chooses the next point. Each energy is then a single point with a search for lower electronic states, magnetic ones included. The values in HSE06-D3(BJ), rev-vdW-DF2, RPBE and ωB97M-V are such single points on r²SCAN+rVV10's structures, and not those methods' own minima or saddles. RPBE has no dispersion term, so can put a state that dispersion binds, as it does a large adsorbed molecule, far too high.", "search": "Paths were searched with the potential PET-MAD (PET-MAD-S 1.6, learned from r²SCAN without spin), with D3(BJ) added. From 2 choices of reacting atoms it relaxed 106 poses with the bonds half made, tried to climb from 12 of them to saddles, and drove the bonds from 10 other starts, and found 22 paths, repeats included. 2 of the lowest paths were then tried in DFT. The record gives one that runs downhill from the gas if there is one, and otherwise the lowest, preferring those without side reactions. Each saddle has a negative curvature in DFT, and was followed down on both sides. A lower path, or another reaction altogether, may exist. Any barrier between the gas and the path's start wasn't searched for in DFT. Beside those counts, a second search from 30 new starts, with another learned potential, offered DFT one further path. The path that is given came from it.", "clusters": "A value “on a cluster” is the slab's in ωB97M-V, plus the named method's less ωB97M-V's on H18OSi9, which is cut from each structure around the reacting atoms, with H on its 12 cut bonds. A gas is its own cluster. Those runs are the DFT code's, all-electron and scalar-relativistic, with the functionals in x2c-TZVPPall with added diffuse functions, and with no counterpoise correction. CCSD(T) is on restricted Hartree–Fock orbitals, with a frozen core and frozen natural orbitals, in x2c-TZVPPall, and MP2 adds the step to x2c-QZVPPall with diffuse functions, without extrapolating. Whatever the cluster leaves out, such as most of a molecule's binding by dispersion, stays the hybrid's. As a test of the cut, the change from r²SCAN+rVV10 to ωB97M-V in the barrier differs by 0.01 eV between cluster and slab, or 0% of that value. The lowest product has a cluster of its own, around its reacting atoms and any other changed bonds, which is cut from the surface before the step too. No test of that cut is given.", "zero_point_terms": "They are harmonic, from the vibrations of 13 atoms at and around the reacting bonds, with all the others held.", "warnings": "The optimiser's points go through the program's interface for dynamics, which can warn of a trajectory's energy whenever the search jumps to an unrelated structure. A real change of electronic state at a given structure shows against its single point, and is then listed as a doubt."}, "known_errors": ["Where 17 saddles from the same search were set against experiments, mostly for small molecules on silicon and metals, r²SCAN+rVV10's energy from the gas was off by 0.38 eV on average (70% of their mean size), and too low in 16. Against seven measured activation energies of eliminations from silanes, halodisilanes and germanes in the gas, r²SCAN+rVV10 with zero-point terms was off by 0.18 eV on average (8%), and missed our mark on the changes between like reactions (0.28 eV off, or about 100% of their mean size). On those molecules ωB97M-V (7%) and CCSD(T) (5%) met our marks. The highest step of one atom's removal didn't predict the measured activation energies of eight whole etches of Si and SiO₂, and missed our mark. Three of those, all by halogens or their atoms, had a stage for which no path to a stable product was found, and the other five were off by 0.8 eV on average (about 80%).", "In a random 44 steps with a whole barrier, a harder search from another seed moved that by a mean 0.04 eV (3%), and lowered no highest saddle by over 0.05 eV, but in two it found only a barrier 0.3 or 0.5 eV (5 or 48%) higher. Of eight with a partial or stray path, it lowered one by 1.05 eV (75% of those barriers' mean). Of 11 with no barrier, it gave a saddle in one. ", "Energies are electronic ones, extrapolated to no smearing, with no zero-point, thermal or entropy terms and no spin–orbit coupling. They hold for this slab and coverage, and the slab's size wasn't varied for this case."], "doubts": ["This is the flat monohydride, whereas a wafer that was last cleaned in HF is rougher and richer in H."], "reacting_bonds": {"mechanism_searched": "The reacting Si atom gains OH, and the Si atom from which it parts gains H.", "site_and_mechanism": "directly", "bonds_to_form": ["Si49–O81", "Si41–H82"], "bonds_to_break": ["O81–H82", "Si49–Si41"]}, "outcome": "One saddle was found on the path.", "values": [{"quantity": "barrier", "definition": "The energy of the saddle less that of the path's start.", "eV": {"r²SCAN+rVV10": 1.57, "CCSD(T) on a cluster": 1.81, "HSE06-D3(BJ)": 1.59, "rev-vdW-DF2": 1.5, "RPBE": 1.6, "ωB97M-V": 1.72}, "agreement": "The slab's 4 methods with dispersion span 0.22 eV, or 14% of r²SCAN+rVV10's value.", "zero_point_term_to_add_eV": {"r²SCAN+rVV10": -0.06}}, {"quantity": "saddle's energy from the gas", "definition": "The energy of the saddle less that of the reactants apart. It's negative where the saddle lies below the gas's level.", "eV": {"r²SCAN+rVV10": 1.32, "CCSD(T) on a cluster": 1.57, "HSE06-D3(BJ)": 1.36, "rev-vdW-DF2": 1.29, "RPBE": 1.71, "ωB97M-V": 1.45}, "agreement": "The slab's 4 methods with dispersion agree on the sign, and span 0.16 eV, or 12% of r²SCAN+rVV10's value. RPBE, without dispersion, has the same sign as r²SCAN+rVV10.", "zero_point_term_to_add_eV": {"r²SCAN+rVV10": -0.01}}, {"quantity": "reverse barrier", "definition": "The energy of the saddle less that of the path's end.", "eV": {"r²SCAN+rVV10": 1.38, "CCSD(T) on a cluster": 1.58, "HSE06-D3(BJ)": 1.29, "rev-vdW-DF2": 1.3, "RPBE": 1.31, "ωB97M-V": 1.56}, "agreement": "The slab's 4 methods with dispersion span 0.27 eV, or 20% of r²SCAN+rVV10's value.", "zero_point_term_to_add_eV": {"r²SCAN+rVV10": -0.02}}, {"quantity": "largest rise", "definition": "Each method's own largest rise from one state to a later one, between the reactants and the products, among the states that it calculated. In r²SCAN+rVV10 it's from the path's start to the saddle.", "eV": {"r²SCAN+rVV10": 1.57, "CCSD(T) on a cluster": 1.81, "HSE06-D3(BJ)": 1.59, "rev-vdW-DF2": 1.5, "RPBE": 1.71, "ωB97M-V": 1.72}, "agreement": "The slab's 4 methods with dispersion span 0.22 eV, or 14% of r²SCAN+rVV10's value.", "zero_point_term_to_add_eV": {"r²SCAN+rVV10": -0.06}}, {"quantity": "adsorption energy", "definition": "The energy of the path's start less that of the reactants apart. It's negative where the gas binds, before it reacts. Only places near the reacting sites were searched.", "eV": {"r²SCAN+rVV10": -0.25, "CCSD(T) on a cluster": -0.24, "HSE06-D3(BJ)": -0.22, "rev-vdW-DF2": -0.21, "RPBE": 0.11, "ωB97M-V": -0.26}, "agreement": "The slab's 4 methods with dispersion agree on the sign, and span 0.05 eV, or 20% of r²SCAN+rVV10's value. RPBE, without dispersion, has the opposite sign to r²SCAN+rVV10.", "zero_point_term_to_add_eV": {"r²SCAN+rVV10": 0.05}}, {"quantity": "reaction energy", "definition": "The energy of the path's end less that of the reactants apart. It's negative where the step releases energy. The product is the minimum in which this path ends, and may not be the lowest.", "eV": {"r²SCAN+rVV10": -0.06, "CCSD(T) on a cluster": -0.01, "HSE06-D3(BJ)": 0.07, "rev-vdW-DF2": -0.01, "RPBE": 0.4, "ωB97M-V": -0.11}, "agreement": "The slab's 4 methods with dispersion disagree on the sign, and span 0.18 eV. RPBE, without dispersion, has the opposite sign to r²SCAN+rVV10.", "zero_point_term_to_add_eV": {"r²SCAN+rVV10": 0.01}}, {"quantity": "reaction energy to the lowest product found", "definition": "The same equation's energy, to the lowest product found, which was built from another form of it by exchanging the places of unlike groups on one or two atoms, and relaxed by DFT. No path to that product was calculated. This case's series take this value. Its route or site: directly. In it Si41 is bonded to H82, Si37, Si34 and Si50; Si49 is bonded to H73, O81, Si52 and Si48; O81 is bonded to H83 and Si49; H82 is bonded to Si41.", "eV": {"r²SCAN+rVV10": -0.14, "CCSD(T) on a cluster": -0.1, "HSE06-D3(BJ)": 0.01, "rev-vdW-DF2": -0.09, "RPBE": 0.36, "ωB97M-V": -0.2}, "agreement": "The slab's 4 methods with dispersion lie on both sides of zero, and span 0.21 eV, or 150% of r²SCAN+rVV10's value. RPBE, without dispersion, has the opposite sign to r²SCAN+rVV10."}], "rate_constants": {"about": "log₁₀ of rates in s⁻¹ over one saddle at one site, by harmonic transition-state theory. Each takes its method's energies, and r²SCAN+rVV10's quantum vibrations of the atoms that the zero-point terms cover, with those under 50 cm⁻¹ raised to that. The spread is that of the methods with dispersion. It isn't the whole error, since tunnelling, other paths, anharmonic motion and the other atoms' entropy are left out. None is given where a barrier is too low for the theory, or from a molecule that the method binds by under 3kT. They haven't been checked against measurements, and aren't rates of growth or etching.", "tables": [{"of": "From the gas over the saddle. It's for a free site and an ideal gas at 1 Torr, and holds while adsorbed molecules mostly desorb again. None is given where they would mostly fill the site.", "rates": [{"celsius": 25, "log10_per_second": {"r²SCAN+rVV10": -19.4, "CCSD(T) on a cluster": -23.7, "HSE06-D3(BJ)": -20.2, "rev-vdW-DF2": -18.9, "RPBE": -26.0, "ωB97M-V": -21.7}, "spread_in_decades": 4.8}, {"celsius": 250, "log10_per_second": {"r²SCAN+rVV10": -10.1, "CCSD(T) on a cluster": -12.5, "HSE06-D3(BJ)": -10.5, "rev-vdW-DF2": -9.8, "RPBE": -13.8, "ωB97M-V": -11.4}, "spread_in_decades": 2.7}, {"celsius": 600, "log10_per_second": {"r²SCAN+rVV10": -5.0, "CCSD(T) on a cluster": -6.5, "HSE06-D3(BJ)": -5.2, "rev-vdW-DF2": -4.8, "RPBE": -7.2, "ωB97M-V": -5.8}, "spread_in_decades": 1.7}]}, {"of": "From the path's start over the saddle. The molecule can desorb instead, so this doesn't rank gases by how readily they react.", "rates": [{"celsius": 25, "log10_per_second": {"r²SCAN+rVV10": -13.9, "CCSD(T) on a cluster": -18.1, "HSE06-D3(BJ)": -14.2, "rev-vdW-DF2": -12.7, "RPBE": null, "ωB97M-V": -16.4}, "spread_in_decades": 5.4}, {"celsius": 250, "log10_per_second": {"r²SCAN+rVV10": -3.3, "CCSD(T) on a cluster": -5.6, "HSE06-D3(BJ)": -3.5, "rev-vdW-DF2": -2.6, "RPBE": null, "ωB97M-V": -4.7}, "spread_in_decades": 3.0}]}, {"of": "Backwards from the path's end over the saddle.", "rates": [{"celsius": 25, "log10_per_second": {"r²SCAN+rVV10": -10.6, "CCSD(T) on a cluster": -13.9, "HSE06-D3(BJ)": -9.0, "rev-vdW-DF2": -9.1, "RPBE": -9.3, "ωB97M-V": -13.6}, "spread_in_decades": 4.9}, {"celsius": 250, "log10_per_second": {"r²SCAN+rVV10": -0.6, "CCSD(T) on a cluster": -2.5, "HSE06-D3(BJ)": 0.3, "rev-vdW-DF2": 0.2, "RPBE": 0.1, "ωB97M-V": -2.3}, "spread_in_decades": 2.8}, {"celsius": 600, "log10_per_second": {"r²SCAN+rVV10": 4.7, "CCSD(T) on a cluster": 3.5, "HSE06-D3(BJ)": 5.2, "rev-vdW-DF2": 5.2, "RPBE": 5.1, "ωB97M-V": 3.6}, "spread_in_decades": 1.7}]}]}, "notes": ["HSE06-D3(BJ)'s values are less sure, since the program warned of the saddle (dispersion reference change)."], "states": {"about": "All of these are r²SCAN+rVV10's, unless a key names another method. An atom's number is its place in the cell, and a bonded neighbour is any atom within about 1.3 times the sum of the covalent radii, which at a saddle can be a mere contact. Energies count from the surface before the step, with any arriving gas far away. An imaginary wavenumber is from DFT's curvature along a direction that the optimiser's model gave, so its size is a lower limit. Stiff vibrations are the harmonic ones above 1300 cm⁻¹, of the atoms around the reacting bonds alone. Bader's charges are left out where their basins were doubtful, and on a slab with covalent bonds between like atoms, where their signs can mislead. Löwdin's are on another scale, and are too positive by the electrons that their orbitals miss, as their mean shows. A slab's gap and edges are those of the whole thin slab at its k-points, surface states and underside included, so they aren't the material's own. Those points omit Γ, so they can overstate even the slab's gap, and serve only to compare states. Where a molecule has no bound empty level, its LUMO is a state of its box. The dipole is the whole cell's, and is positive where its positive end is on top.", "in_order": [{"state": "the surface before the step", "is": "a minimum", "lengths_Å": {"Si49–Si41": 2.36}, "stiff_vibrations_per_cm": [2154, 2158, 2162], "bonded_neighbours_Å": {"Si41": "Si37 2.35, Si50 2.36, Si49 2.36, Si34 2.38", "Si49": "H73 1.49, Si41 2.36, Si48 2.36, Si52 2.41"}, "loewdin_charges_e": {"Si41": 0.02, "Si49": 0.15, "mean of all atoms": 0.04}, "gap_eV": {"r²SCAN+rVV10": 1.69, "HSE06-D3(BJ)": 2.12}, "band_edges_from_the_vacuum_eV": {"r²SCAN+rVV10": {"highest_filled": -5.24, "lowest_empty": -3.56}, "HSE06-D3(BJ)": {"highest_filled": -5.49, "lowest_empty": -3.37}}, "dipole_e_Å": 0.04}, {"state": "the arriving gas", "is": "a molecule of H₂O", "lengths_Å": {"O81–H82": 0.96}, "stiff_vibrations_per_cm": [1642, 3811, 3913], "bonded_neighbours_Å": {"O81": "H82 0.96, H83 0.96", "H82": "O81 0.96"}, "loewdin_charges_e": {"O81": -0.73, "H82": 0.43, "mean of all atoms": 0.04}, "homo_lumo_gap_eV": {"r²SCAN+rVV10": 7.22, "HSE06-D3(BJ)": 7.97}}, {"state": "the path's start", "is": "a minimum", "energy_eV": -0.25, "lengths_Å": {"Si49–O81": 3.51, "Si41–H82": 3.96, "O81–H82": 0.96, "Si49–Si41": 2.35}, "stiff_vibrations_per_cm": [1631, 2155, 2169, 2182, 3758, 3857], "bonded_neighbours_Å": {"Si41": "Si50 2.35, Si49 2.35, Si37 2.35, Si34 2.38", "Si49": "H73 1.49, Si41 2.35, Si48 2.36, Si52 2.41", "O81": "H83 0.96, H82 0.96", "H82": "O81 0.96"}, "loewdin_charges_e": {"Si41": 0.05, "Si49": 0.16, "O81": -0.71, "H82": 0.41, "mean of all atoms": 0.04}, "gap_eV": {"r²SCAN+rVV10": 1.68, "HSE06-D3(BJ)": 2.11}, "dipole_e_Å": 0.1}, {"state": "the saddle", "is": "a saddle", "energy_eV": 1.32, "lengths_Å": {"Si49–O81": 1.83, "Si41–H82": 1.98, "O81–H82": 1.08, "Si49–Si41": 3.05}, "angles_deg": {"H82–O81–Si49": 93, "Si41–Si49–O81": 70, "O81–H82–Si41": 148, "Si49–Si41–H82": 45}, "imaginary_wavenumber_per_cm": 361, "stiff_vibrations_per_cm": [1922, 2071, 2135, 2151, 3660], "bonded_neighbours_Å": {"Si41": "Si37 2.35, Si50 2.36, Si34 2.36", "Si49": "H73 1.51, O81 1.83, Si48 2.35, Si52 2.38", "O81": "H83 0.97, H82 1.08, Si49 1.83", "H82": "O81 1.08"}, "loewdin_charges_e": {"Si41": -0.24, "Si49": 0.51, "O81": -0.6, "H82": 0.31, "mean of all atoms": 0.04}, "gap_eV": {"r²SCAN+rVV10": 1.46, "HSE06-D3(BJ)": 1.87}, "dipole_e_Å": 0.27}, {"state": "the path's end", "is": "a minimum", "energy_eV": -0.06, "lengths_Å": {"Si49–O81": 1.66, "Si41–H82": 1.49, "O81–H82": 2.27, "Si49–Si41": 3.57}, "stiff_vibrations_per_cm": [2091, 2140, 2173, 2182, 3847], "bonded_neighbours_Å": {"Si41": "H82 1.49, Si37 2.33, Si34 2.34, Si50 2.34", "Si49": "H73 1.50, O81 1.66, Si52 2.39, Si48 2.41", "O81": "H83 0.96, Si49 1.66", "H82": "Si41 1.49"}, "loewdin_charges_e": {"Si41": 0.16, "Si49": 0.72, "O81": -0.75, "H82": -0.09, "mean of all atoms": 0.04}, "gap_eV": {"r²SCAN+rVV10": 1.77, "HSE06-D3(BJ)": 2.21}, "dipole_e_Å": 0.2}]}, "structures": {"about": "Positions in Å of the reacting groups and the atoms that hold them, with the vacuum along +z. The minima and saddles are r²SCAN+rVV10's. The slab is periodic in its plane, so two bonded atoms may be printed a cell apart.", "the path's start": "Si34 2.72 8.15 12.50; Si37 5.43 5.45 12.24; Si41 4.15 6.72 13.76; Si48 1.44 4.00 13.72; Si49 3.23 4.92 14.95; Si50 5.95 7.65 14.96; Si52 4.93 3.22 14.94; H73 2.84 5.25 16.35; O81 2.79 8.06 16.45; H82 2.68 9.00 16.65; H83 1.92 7.69 16.65", "the saddle": "Si34 2.75 8.17 12.46; Si37 5.38 5.44 12.29; Si41 4.09 6.72 13.77; Si48 1.42 3.95 13.74; Si49 3.05 4.34 15.39; Si50 5.93 7.67 14.89; Si52 5.04 3.10 14.99; H73 2.53 3.57 16.57; O81 3.00 5.87 16.39; H82 3.22 6.51 15.55; H83 2.15 6.06 16.84", "the path's end": "Si34 2.71 8.22 12.40; Si37 5.42 5.43 12.22; Si41 4.18 6.84 13.60; Si48 1.45 3.94 13.86; Si49 3.02 4.18 15.67; Si50 5.92 7.65 14.95; Si52 5.03 3.06 15.01; H73 2.51 3.18 16.66; O81 3.15 5.58 16.55; H82 3.25 5.94 14.31; H83 2.90 5.47 17.47"}, "run_times": ["search for the step's paths with the learned potential PET-MAD and D3(BJ) (83 atoms): 1,210 s on 16 vCPUs (AMD EPYC).", "starts for a second search with the learned potential PET-MAD and D3(BJ) (83 atoms): 456 s on 8 vCPUs (AMD EPYC).", "searches for saddles and their ends with a learned potential, and not DFT (83 atoms): 34 s on one shared H100.", "single points on a second search's paths with the learned potential PET-MAD and D3(BJ) (83 atoms): 28 s on 4 vCPUs (AMD EPYC).", "r²SCAN+rVV10 relaxation, with the learned potential PET-MAD choosing the steps, 5 runs (80 to 83 atoms): 29 to 77 s each on 16 vCPUs (AMD EPYC, AMD EPYC 9755).", "r²SCAN+rVV10 single point, with a search for lower electronic states, 8 runs (80 to 83 atoms): 48 to 160 s each on 16 vCPUs (AMD EPYC, AMD EPYC 9755, Intel Xeon).", "r²SCAN+rVV10 relaxation of a molecule in the DFT code, with the learned potential PET-MAD choosing the steps (3 atoms): 9 s on 8 vCPUs (AMD EPYC).", "r²SCAN+rVV10 single point of a molecule in the DFT code, with a search for lower electronic states (3 atoms): 13 s on 8 vCPUs (AMD EPYC).", "r²SCAN+rVV10 search for saddles and their ends in the DFT code, with the learned potential PET-MAD choosing the steps (83 atoms): 433 s on 16 vCPUs (AMD EPYC).", "rev-vdW-DF2 single point, with a search for lower electronic states, 2 runs (80 to 83 atoms): 31 to 80 s each on 16 vCPUs (AMD EPYC, Intel Xeon 6975P-C).", "RPBE single point, with a search for lower electronic states, 2 runs (80 to 83 atoms): 22 to 46 s each on 16 vCPUs (AMD EPYC, AMD EPYC 9755).", "HSE06-D3(BJ) single point, with a search for lower electronic states (83 atoms): 14 s on one H100.", "ωB97M-V single point, with a search for lower electronic states (83 atoms): 33 s on one H100.", "rev-vdW-DF2 single point of a molecule in the DFT code, with a search for lower electronic states (3 atoms): 9 s on 8 vCPUs (AMD EPYC).", "RPBE single point of a molecule in the DFT code, with a search for lower electronic states (3 atoms): 6 s on 8 vCPUs (AMD EPYC).", "HSE06-D3(BJ) single point of a molecule in the DFT code, with a search for lower electronic states (3 atoms): 11 s on 8 vCPUs (AMD EPYC).", "ωB97M-V single point of a molecule in the DFT code, with a search for lower electronic states (3 atoms): 30 s on 8 vCPUs (AMD EPYC).", "HSE06-D3(BJ) single point, with a search for lower electronic states (80 atoms): 14 s on one H200.", "ωB97M-V single point, with a search for lower electronic states (80 atoms): 39 s on one H200.", "rev-vdW-DF2 single points on 3 structures in the DFT code, with a search for lower electronic states (83 atoms): 103 s on 16 vCPUs (AMD EPYC).", "RPBE single points on 3 structures in the DFT code, with a search for lower electronic states (83 atoms): 74 s on 16 vCPUs (AMD EPYC).", "HSE06-D3(BJ) single points on 3 structures in the DFT code, with a search for lower electronic states (83 atoms): 36 s on one H200.", "ωB97M-V single points on 3 structures in the DFT code, with a search for lower electronic states (83 atoms): 126 s on one H200.", "r²SCAN+rVV10 force constants by finite differences in the DFT code, 4 runs (80 to 83 atoms): 500 to 738 s each on 16 vCPUs (AMD EPYC, Intel Xeon).", "r²SCAN+rVV10 force constants by finite differences in the DFT code (3 atoms): 32 s on 8 vCPUs (AMD EPYC).", "single points of a molecule or a capped cluster in HSE06-D3(BJ), ωB97M-V, r²SCAN+rVV10, in a triple-zeta basis, in the DFT code, 6 runs (3 to 28 atoms): 2 to 53 s each on 8 vCPUs (AMD EPYC, AMD EPYC 9755).", "CCSD(T) of a molecule or a capped cluster in a triple-zeta basis, with MP2 in a quadruple-zeta one, in the DFT code, 5 runs (25 to 28 atoms): 118 to 616 s each on 32 vCPUs (AMD EPYC, AMD EPYC 9755, Intel Xeon).", "CCSD(T) of a molecule or a capped cluster in a triple-zeta basis, with MP2 in a quadruple-zeta one, in the DFT code (3 atoms): 3 s on 8 vCPUs (AMD EPYC)."]}